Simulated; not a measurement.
{"formula": "InGaAs2", "space_group": "R3m", "property": "Seebeck coefficient against doping and temperature", "of": {"carriers": "electrons"}, "method": {"name": "Boltzmann equation at a constant relaxation time, on HSE06's bands with spin–orbit coupling, as our own script fitted them to its levels and r²SCAN's", "program": "The DFT code and BoltzTraP2 26.3.1", "known_error": "In our tests on five undoped semimetals at 300 K, it had the wrong sign in two, and missed the measured coefficients by 8 to 79 μV/K, while it gave another, Fe₂VAl, a false gap of about 1 eV. In later tests with the DFT code on ScAs and WSi₂, whose bands overlap by over 1 eV, it had the right signs, and missed their small coefficients by up to 7 μV/K. In our tests on 16 doped crystals with gaps under 1 eV in r²SCAN, it missed 66 measured coefficients by 20 μV/K in the median, and nine in ten by under 70."}, "notes": ["BoltzTraP2 interpolated the bands from 190 k-points that symmetry leaves distinct, and misses further points near the edges by about 2 meV.", "Each mass is that of one parabolic band with as many electrons and the same conductivity or Seebeck coefficient. Those are of the electrons alone, and count the undoped crystal's own among them.", "The values without an axis are for grains of all orientations side by side.", "While one sign of carrier conducts, the coefficient depends on how the relaxation time changes with energy, and not on its length. The second set of values has scattering in proportion to the density of states, which in doped crystals missed measurements by more, nearly always falling short, and sometimes had the wrong sign.", "Doping only moves the Fermi level in the static crystal's bands, which is crude at 10²¹ per cm³. Phonon drag and polarons are left out, and whether the crystal can be so doped or so heated isn't calculated."], "caution": "Some of these results are doubtful; see the notes after them.", "structure": {"cell": {"a": 4.147, "c": 20.384}, "sites": [["In", "3a", 0, 0, 0], ["Ga", "3a", 0, 0, 0.4995], ["As", "3a", 0, 0, 0.1291], ["As", "3a", 0, 0, 0.619]], "relaxed_in": "r²SCAN+rVV10", "starting_structure": "a calculated one from the Alexandria database"}, "values": {"net_doping_per_cm3": [1e+18, 1e+19, 1e+20, 1e+21], "seebeck_coefficient_microvolt_per_K": {"300 K": [-122, -41, null, null], "600 K": [-205, -82, null, null], "900 K": [-208, -122, null, null]}, "seebeck_coefficient_with_scattering_by_density_of_states_microvolt_per_K": {"300 K": [-69, -6, null, null], "600 K": [-135, -19, null, null], "900 K": [-162, -40, null, null]}, "seebeck_coefficient_by_axis_microvolt_per_K": {"a": {"300 K": [-122, -42, null, null], "600 K": [-206, -85, null, null], "900 K": [-209, -127, null, null]}, "c": {"300 K": [-119, -36, null, null], "600 K": [-200, -72, null, null], "900 K": [-206, -105, null, null]}}, "conductivity_over_relaxation_time_1e18_per_ohm_m_s": {"300 K": [0.51, 3.3, null, null], "600 K": [0.45, 3.1, null, null], "900 K": [0.53, 2.9, null, null]}, "conductivity_over_relaxation_time_by_axis_1e18_per_ohm_m_s": {"a": {"300 K": [0.57, 3.7, null, null], "600 K": [0.5, 3.6, null, null], "900 K": [0.6, 3.4, null, null]}, "c": {"300 K": [0.4, 2.4, null, null], "600 K": [0.34, 2.2, null, null], "900 K": [0.39, 2.0, null, null]}}, "undoped_seebeck_coefficient_microvolt_per_K": {"300 K": -468, "600 K": -256, "900 K": -172}, "undoped_seebeck_coefficient_with_scattering_by_density_of_states_microvolt_per_K": {"300 K": -648, "600 K": -318, "900 K": -207}, "undoped_seebeck_coefficient_by_axis_microvolt_per_K": {"a": {"300 K": -422, "600 K": -241, "900 K": -166}, "c": {"300 K": -615, "600 K": -302, "900 K": -189}}, "undoped_conductivity_over_relaxation_time_1e18_per_ohm_m_s": {"300 K": 0.0004, "600 K": 0.052, "900 K": 0.33}, "undoped_conductivity_over_relaxation_time_by_axis_1e18_per_ohm_m_s": {"a": {"300 K": 0.00046, "600 K": 0.058, "900 K": 0.37}, "c": {"300 K": 0.00029, "600 K": 0.038, "900 K": 0.23}}, "undoped_carriers_of_each_sign_per_cm3": {"300 K": 580000000000000.0, "600 K": 9.5e+16, "900 K": 7.4e+17}, "fermi_level_above_the_conduction_band_bottom_eV": {"300 K": [0.07, 0.27, null, null], "600 K": [0.03, 0.25, null, null], "900 K": [0.0, 0.22, null, null]}, "conductivity_mass_in_electron_masses": {"300 K": [0.055, 0.086, null, null], "600 K": [0.064, 0.09, null, null], "900 K": [0.076, 0.097, null, null]}, "seebeck_mass_in_electron_masses": {"300 K": [0.046, 0.063, null, null], "600 K": [0.051, 0.066, null, null], "900 K": [0.058, 0.072, null, null]}, "highest_power_factor_over_relaxation_time_1e10_W_per_m_K2_s": {"300 K": 0.76, "600 K": 2.2, "900 K": 5.4}, "doping_at_that_power_factor_per_cm3": {"300 K": 8e+17, "600 K": 4e+19, "900 K": 5e+19}, "seebeck_coefficient_at_that_power_factor_microvolt_per_K": {"300 K": -138, "600 K": -51, "900 K": -77}, "with_a_coefficient_of_at_least_100_microvolt_per_K": {"highest_power_factor_over_relaxation_time_1e10_W_per_m_K2_s": {"600 K": 2.2, "900 K": 4.5}, "doping_at_that_power_factor_per_cm3": {"600 K": 4e+18, "900 K": 2e+19}, "seebeck_coefficient_at_that_power_factor_microvolt_per_K": {"600 K": -122, "900 K": -101}}, "gap_of_these_bands_eV": 0.38}, "ground_state": {"method": "r²SCAN+rVV10", "program": "dft", "energy_above_hull_meV_per_atom": 34, "magnetic_order": "none"}, "notes_on_the_results": {"notes": ["The bands are r²SCAN's, corrected by a fit to HSE06's own levels at 58 k-points. Near the edges the fit misses a point that is left out of it by about 2 meV, on average.", "The bands have a gap of 0.38 eV, against a gap of 0.08 eV in r²SCAN with spin–orbit coupling.", "Within 0.3 eV of their bottom, the conduction bands have minima at Γ (one valley).", "The undoped crystal's own electrons and holes change the coefficient by 10 μV/K or more up to 10¹⁸ per cm³ at 900 K, and the second set's often at heavier doping and lower temperature too. Those values hang on the gap, and on giving electrons and holes the same relaxation time.", "The undoped values hang on the gap, and the coefficient above all on the assumption that electrons and holes have the same relaxation time. At 300 and 600 K they hold only for a perfect crystal, since a real one's defects can outnumber so few carriers.", "A null Seebeck coefficient at one doping is where the Fermi level would lie over 0.5 eV beyond the gap, which wasn't calculated.", "The highest power factor is sought among the dopings of 10¹⁷ to 10²¹ per cm³ that give the coefficient the carriers' own sign, and leave the Fermi level within 0.5 eV of the gap. At 600 and 900 K it is still rising at one of those limits. At 600 and 900 K its coefficient is under 100 μV/K in size, so the carriers' own conduction of heat would leave a poor thermoelectric.", "The remaining notes are on the crystal's structure and ground state.", "Another structure of this formula, one from Alexandria in space group I-42d, lies 25 meV per atom below the crystal.", "In r²SCAN+rVV10, a gap as narrow as this crystal's is often half the real one, or less."]}, "run_times": {"this_property": ["r²SCAN single point, 2 runs (4 atoms): 4 s (108 k-points) and 6 s (392 k-points) on 4 vCPUs (AMD EPYC).", "r²SCAN single point with band energies, 4 runs (4 atoms, 256 k-points): from 5 s (bands at 12 k-points) to 13 s (bands at 150 k-points) on 4 vCPUs (AMD EPYC), summing to 31 s.", "r²SCAN+SOC single point with band energies, 4 runs (4 atoms, 196 k-points): from 13 s (bands at 6 k-points) to 23 s (bands at 48 k-points) on 4 vCPUs (AMD EPYC), summing to 70 s.", "r²SCAN+SOC single point with band energies, 2 runs (4 atoms, 196 k-points): 12 s (bands at 68 k-points) and 12 s (bands at 85 k-points) on 16 vCPUs (AMD EPYC).", "Gaussian-process model of a hybrid's correction to the bands, 3 runs: 1 to 2 s each on 4 vCPUs (AMD EPYC), summing to 4 s.", "HSE06+SOC single point with band energies, 2 runs (4 atoms, 64 k-points, light settings): 68 s (bands at 20 k-points) and 73 s (bands at 28 k-points) on 16 vCPUs (AMD EPYC).", "BoltzTraP2, band interpolation and Boltzmann transport (4 atoms, 8 bands, 190 irreducible k-points): 16 s on 4 vCPUs (AMD EPYC).", "BoltzTraP2, band interpolation and search for valleys (4 atoms, 8 bands, 190 irreducible k-points): 17 s on 4 vCPUs (AMD EPYC).", "Together these used 54 vCPU-minutes."]}}